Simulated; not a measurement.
{"formula": "NaCa2IO6", "space_group": "P2_1/c", "property": "Seebeck coefficient against doping and temperature", "of": {"carriers": "electrons"}, "method": {"name": "Boltzmann equation at a constant relaxation time, on r²SCAN's bands with spin–orbit coupling", "program": "The DFT code and BoltzTraP2 26.3.1", "known_error": "In our only tests with gaps over 1 eV in r²SCAN, on three oxides and TiCoSb, whose gaps reach 2.2 eV, it fell short of all 14 measured coefficients, typically by a third."}, "notes": ["BoltzTraP2 interpolated the bands from 108 k-points that symmetry leaves distinct, and misses further points near the edges by about 1 meV.", "Each mass is that of one parabolic band with as many electrons and the same conductivity or Seebeck coefficient.", "The values without an axis are for grains of all orientations side by side. In so low a symmetry the axes are the conductivity's principal ones, which are found anew at each doping and temperature.", "While one sign of carrier conducts, the coefficient depends on how the relaxation time changes with energy, and not on its length. The second set of values has scattering in proportion to the density of states, which in doped crystals missed measurements by more, nearly always falling short, and sometimes had the wrong sign.", "The highest power factor is sought among the dopings of 10¹⁷ to 10²¹ per cm³ that give the coefficient the carriers' own sign, and leave the Fermi level within 0.5 eV of the gap.", "Doping only moves the Fermi level in the static crystal's bands, which is crude at 10²¹ per cm³. Phonon drag and polarons are left out, and whether the crystal can be so doped or so heated isn't calculated.", "The remaining notes are on the crystal's structure and ground state.", "The gap in r²SCAN is typically 20 to 30% too narrow, by our tests."], "structure": {"cell": {"a": 5.517, "b": 5.797, "c": 9.566, "beta": 124.07}, "sites": [["Na", "2a", 0, 0, 0], ["Ca", "4e", 0.2246, 0.0593, 0.7436], ["I", "2d", 0.5, 0, 0.5], ["O", "4e", 0.1769, 0.1749, 0.4543], ["O", "4e", 0.2636, 0.7333, 0.4276], ["O", "4e", 0.3933, 0.0565, 0.2789]], "relaxed_in": "r²SCAN", "starting_structure": "a calculated one from the Materials Project"}, "values": {"net_doping_per_cm3": [1e+18, 1e+19, 1e+20, 1e+21], "seebeck_coefficient_microvolt_per_K": {"300 K": [-451, -257, -96, -23], "600 K": [-544, -347, -164, -47], "900 K": [-601, -403, -214, -71]}, "seebeck_coefficient_with_scattering_by_density_of_states_microvolt_per_K": {"300 K": [-396, -206, -58, 8], "600 K": [-485, -289, -110, 10], "900 K": [-537, -340, -151, 0]}, "seebeck_coefficient_by_axis_microvolt_per_K": {"best conducting": {"300 K": [-452, -259, -98, -29], "600 K": [-548, -351, -170, -61], "900 K": [-610, -412, -224, -92]}, "second": {"300 K": [-450, -256, -95, -21], "600 K": [-542, -345, -162, -40], "900 K": [-597, -399, -209, -59]}, "third": {"300 K": [-450, -256, -94, -15], "600 K": [-540, -344, -160, -30], "900 K": [-593, -395, -205, -49]}}, "conductivity_over_relaxation_time_1e18_per_ohm_m_s": {"300 K": [0.037, 0.37, 3.4, 21], "600 K": [0.034, 0.33, 3.1, 20], "900 K": [0.029, 0.29, 2.8, 18]}, "conductivity_over_relaxation_time_by_axis_1e18_per_ohm_m_s": {"best conducting": {"300 K": [0.042, 0.42, 3.9, 28], "600 K": [0.039, 0.39, 3.7, 26], "900 K": [0.035, 0.35, 3.3, 24]}, "second": {"300 K": [0.035, 0.35, 3.2, 19], "600 K": [0.031, 0.31, 2.9, 17], "900 K": [0.027, 0.27, 2.5, 15]}, "third": {"300 K": [0.034, 0.34, 3.1, 17], "600 K": [0.031, 0.3, 2.8, 16], "900 K": [0.026, 0.26, 2.4, 13]}}, "fermi_level_above_the_conduction_band_bottom_eV": {"300 K": [-0.07, -0.01, 0.1, 0.38], "600 K": [-0.2, -0.08, 0.07, 0.36], "900 K": [-0.35, -0.17, 0.02, 0.33]}, "conductivity_mass_in_electron_masses": {"300 K": [0.76, 0.76, 0.83, 1.3], "600 K": [0.84, 0.84, 0.9, 1.4], "900 K": [0.96, 0.96, 1.0, 1.6]}, "seebeck_mass_in_electron_masses": {"300 K": [0.72, 0.72, 0.74, 0.76], "600 K": [0.74, 0.74, 0.75, 0.79], "900 K": [0.77, 0.77, 0.78, 0.82]}, "highest_power_factor_over_relaxation_time_1e10_W_per_m_K2_s": {"300 K": 3.3, "600 K": 8.6, "900 K": 14}, "doping_at_that_power_factor_per_cm3": {"300 K": 5e+19, "600 K": 1e+20, "900 K": 2e+20}, "seebeck_coefficient_at_that_power_factor_microvolt_per_K": {"300 K": -137, "600 K": -144, "900 K": -156}, "gap_of_these_bands_eV": 3.72}, "ground_state": {"method": "r²SCAN", "program": "dft", "energy_above_hull_meV_per_atom": 0, "magnetic_order": "none"}, "notes_on_the_results": {"notes": ["The bands have a gap of 3.72 eV, against a gap of 3.71 eV without spin–orbit coupling.", "Within 0.3 eV of their bottom, the conduction bands have minima at Γ (one valley)."]}, "run_times": {"this_property": ["r²SCAN+SOC single point with band energies, 3 runs (20 atoms, 36 k-points): from 13 s (bands at 5 k-points) to 41 s (bands at 95 k-points) on 16 vCPUs (AMD EPYC), summing to 86 s.", "BoltzTraP2, band interpolation and Boltzmann transport (20 atoms, 15 bands, 108 irreducible k-points): 5 s on 4 vCPUs (AMD EPYC).", "BoltzTraP2, band interpolation and search for valleys (20 atoms, 15 bands, 108 irreducible k-points): 2 s on 4 vCPUs (AMD EPYC).", "Together these used 23 vCPU-minutes."]}}